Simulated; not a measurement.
{"material": "amorphous Sc₀.₈Y₀.₂O₁.₅ on Si", "family": "amorphous insulators on silicon, germanium and other cubic channels", "design": {"channel": "Si", "host": "Sc", "guest": "Y", "share": 0.2, "nitrogen": 0}, "what": "one periodic stack of amorphous Sc₀.₈Y₀.₂O₁.₅ and Si(001), with two interfaces", "formula": "Sc37Y9O85Si88", "method": "A stack is periodic, with two abrupt interfaces on Si(001), and has no native oxide, interlayer, hydrogen or fixed charge. The insulator has just enough extra anions to take the electrons of the faces' cut bonds. The insulator was melted and quenched between the faces by the learned potential PET-MAD, with every mass set to 25 u, under restraints that keep the channel whole, its back bonds free of anions, the anions apart and the film unpolarised. Then r²SCAN relaxed it for up to about eight steps at one k-point, with the channel's inner planes held, and lined up the two sides by the potentials at their atoms. The insulator's edges are medians over 6 cells of the glass alone, which PET-MAD quenched and r²SCAN relaxed. They are from PBE0 with 1/ε∞ of exact exchange, in one snapshot of PET-MAD's zero-point and 300 K vibrations. The channel's edges are HSE06's at r²SCAN's lattice, with the valence edge raised as spin–orbit coupling raises r²SCAN's. The code is our DFT code, but for the channel's lattice and spin–orbit shift and the glass's ε∞, which are VASP's.", "check_against_measurements": {"summary": "This method failed its check, against internal photoemission from one group on 12 channels and photoemission from seven groups on silicon. Between channels, a change in the insulator's conduction edge over the channel's valence edge was 0.68 eV off (root mean square), where 0.5 was allowed and predicting no change gives 0.70. A change of insulator was 0.69 eV off for electrons, against 0.64, and 0.87 for holes, against 0.92. Without silica, both were about twice as far off as predicting no change. Against internal photoemission, the conduction edges of insulators other than silica lay 0.5 eV too low on silicon, on average, and 0.5 eV too high on germanium. Barriers for holes were 0.7 eV too high on average, and Al₂O₃'s and HfO₂'s on silicon 0.9 to 2.3 eV too high. Nine of the alloy channels weren't compared, SiGe among them. The channel's gap, which the barrier for electrons subtracts, is unchecked, as are the density, the permittivity and the bonds.", "properties": {}}, "caveats": ["The potential feels no long-range field, and it sets where the ions near the interface end up, and so the interface's dipole. Melting eight pairs again in r²SCAN moved their mean barriers by up to 0.7 eV, and the standard errors leave that out.", "A stack has a gap if r²SCAN gives it over 0.3 eV at its one k-point. The others are averaged in, and the mean is unsound if they are the majority.", "By our own rule, a cell is partly crystallised if its cations' strongest Bragg peak is over half a perfect crystal's. Glassy ones have 0.15 to 0.4 of it, and some lie between.", "The hybrid's gaps of these glasses can miss those of real films by about 2 eV either way. Silica's is 9.9 eV against a measured 8.9 (Afanas'ev and Stesmans, 2000)."], "against_photoemission": "This very pair wasn't compared. In the check's Sc₂O₃ on Si, the insulator's conduction edge over the channel's valence edge is 0.33 eV below one group's measured value, and the barrier for holes is 0.51 eV above what follows from that group's gap of the insulator. This design may miss by another amount.", "this_stack": {"electron_barrier_ev": 1.535, "hole_barrier_ev": 3.303, "r2scan_gap_at_one_k_point_ev": 1.212}, "mean_of_all_stacks": {"electron_barrier_ev": 1.715, "hole_barrier_ev": 3.122, "percent_with_a_gap": 100.0}, "partly_crystallised": false, "strongest_bragg_peak_of_the_cations": 0.294, "mean_atom_of_the_channel_faces": {"bonds_to_insulator_anions": 2.0, "bonds_to_insulator_cations": 0.0, "bonds_along_the_face": 0.0, "share_with_under_four_bonds": 0.0}, "largest_force_left_ev_angstrom": 0.073, "quench_ps": 13.8, "structure_from_learned_potential": {"lattice_angstrom": [[10.88, 0.0, 0.0], [0.0, 10.88, 0.0], [0.0, 0.0, 30.484]], "sites_fractional": [["Si", 0.9604, 0.9786, 0.4571], ["Si", 0.2806, 0.2729, 0.4546], ["Si", 0.9879, 0.4838, 0.4426], ["Si", 0.2873, 0.7824, 0.4495], ["Si", 0.4971, 0.9894, 0.4494], ["Si", 0.7658, 0.294, 0.4487], ["Si", 0.484, 0.4887, 0.4446], ["Si", 0.7754, 0.7517, 0.4395], ["Si", 0.1314, 0.3658, 0.4047], ["Si", 0.3798, 0.1278, 0.4061], ["Si", 0.123, 0.8835, 0.4104], ["Si", 0.375, 0.6322, 0.4017], ["Si", 0.6261, 0.3835, 0.3999], ["Si", 0.8684, 0.1283, 0.4088], ["Si", 0.6286, 0.8743, 0.4022], ["Si", 0.8906, 0.6246, 0.3956], ["Si", 0.0, 0.2451, 0.3599], ["Si", 0.2487, 0.0044, 0.361], ["Si", 0.0129, 0.7596, 0.3572], ["Si", 0.2484, 0.5003, 0.3585], ["Si", 0.501, 0.2501, 0.358], ["Si", 0.751, 0.0046, 0.3588], ["Si", 0.503, 0.7515, 0.3568], ["Si", 0.7524, 0.5044, 0.3552], ["Si", 0.125, 0.125, 0.3123], ["Si", 0.375, 0.375, 0.3123], ["Si", 0.125, 0.625, 0.3123], ["Si", 0.375, 0.875, 0.3123], ["Si", 0.625, 0.125, 0.3123], ["Si", 0.875, 0.375, 0.3123], ["Si", 0.625, 0.625, 0.3123], ["Si", 0.875, 0.875, 0.3123], ["Si", 0.0, 0.0, 0.2677], ["Si", 0.25, 0.25, 0.2677], ["Si", 0.0, 0.5, 0.2677], ["Si", 0.25, 0.75, 0.2677], ["Si", 0.5, 0.0, 0.2677], ["Si", 0.75, 0.25, 0.2677], ["Si", 0.5, 0.5, 0.2677], ["Si", 0.75, 0.75, 0.2677], ["Si", 0.125, 0.375, 0.2231], ["Si", 0.375, 0.125, 0.2231], ["Si", 0.125, 0.875, 0.2231], ["Si", 0.375, 0.625, 0.2231], ["Si", 0.625, 0.375, 0.2231], ["Si", 0.875, 0.125, 0.2231], ["Si", 0.625, 0.875, 0.2231], ["Si", 0.875, 0.625, 0.2231], ["Si", 0.0, 0.25, 0.1784], ["Si", 0.25, 0.0, 0.1784], ["Si", 0.0, 0.75, 0.1784], ["Si", 0.25, 0.5, 0.1784], ["Si", 0.5, 0.25, 0.1784], ["Si", 0.75, 0.0, 0.1784], ["Si", 0.5, 0.75, 0.1784], ["Si", 0.75, 0.5, 0.1784], ["Si", 0.125, 0.125, 0.1338], ["Si", 0.375, 0.375, 0.1338], ["Si", 0.125, 0.625, 0.1338], ["Si", 0.375, 0.875, 0.1338], ["Si", 0.625, 0.125, 0.1338], ["Si", 0.875, 0.375, 0.1338], ["Si", 0.625, 0.625, 0.1338], ["Si", 0.875, 0.875, 0.1338], ["Si", 0.9989, 0.0027, 0.0874], ["Si", 0.2453, 0.2524, 0.0906], ["Si", 0.0035, 0.5004, 0.0888], ["Si", 0.2504, 0.7472, 0.0873], ["Si", 0.5058, 0.9971, 0.09], ["Si", 0.7511, 0.247, 0.0876], ["Si", 0.5019, 0.5029, 0.0872], ["Si", 0.7531, 0.7455, 0.0882], ["Si", 0.1272, 0.3764, 0.0431], ["Si", 0.3743, 0.1258, 0.0506], ["Si", 0.1204, 0.8717, 0.0434], ["Si", 0.3755, 0.6243, 0.0397], ["Si", 0.6312, 0.377, 0.0432], ["Si", 0.8732, 0.1233, 0.0394], ["Si", 0.63, 0.8722, 0.0437], ["Si", 0.8851, 0.6258, 0.0429], ["Si", 0.9804, 0.2757, 0.998], ["Si", 0.264, 0.9899, 0.006], ["Si", 0.9884, 0.766, 0.9939], ["Si", 0.274, 0.4721, 0.9962], ["Si", 0.4797, 0.2635, 0.0056], ["Si", 0.772, 0.9686, 0.9951], ["Si", 0.4819, 0.7772, 0.998], ["Si", 0.777, 0.4864, 0.9987], ["O", 0.0005, 0.9078, 0.8076], ["O", 0.3786, 0.9531, 0.7037], ["O", 0.9285, 0.5791, 0.6615], ["O", 0.1226, 0.9896, 0.5915], ["O", 0.5125, 0.2872, 0.5712], ["O", 0.5591, 0.0521, 0.4918], ["Sc", 0.2562, 0.0899, 0.7369], ["O", 0.2542, 0.246, 0.5061], ["O", 0.8857, 0.0623, 0.6515], ["O", 0.5259, 0.7651, 0.9475], ["Sc", 0.4109, 0.1107, 0.8412], ["O", 0.365, 0.7069, 0.756], ["O", 0.7622, 0.3913, 0.5947], ["O", 0.5331, 0.5398, 0.4916], ["O", 0.9672, 0.5035, 0.877], ["O", 0.2073, 0.7169, 0.8427], ["O", 0.8402, 0.6369, 0.5571], ["Y", 0.1287, 0.6023, 0.8992], ["O", 0.8851, 0.0547, 0.7472], ["Sc", 0.4499, 0.6632, 0.5341], ["O", 0.2879, 0.4751, 0.8328], ["O", 0.6357, 0.2002, 0.7621], ["O", 0.7667, 0.1144, 0.5709], ["O", 0.7393, 0.7313, 0.637], ["Sc", 0.7203, 0.9833, 0.8829], ["O", 0.0976, 0.1964, 0.7625], ["O", 0.3228, 0.1919, 0.7922], ["Sc", 0.2267, 0.6062, 0.7889], ["O", 0.2421, 0.052, 0.958], ["Sc", 0.1795, 0.1597, 0.6125], ["O", 0.5573, 0.5598, 0.5829], ["Sc", 0.1843, 0.3363, 0.7978], ["O", 0.8533, 0.8152, 0.7056], ["O", 0.8806, 0.8683, 0.9836], ["Sc", 0.9944, 0.1407, 0.7002], ["Y", 0.0235, 0.4165, 0.6246], ["O", 0.8559, 0.537, 0.745], ["O", 0.1649, 0.1932, 0.6772], ["O", 0.8786, 0.3811, 0.979], ["O", 0.1034, 0.0393, 0.8705], ["Sc", 0.3453, 0.3452, 0.5526], ["O", 0.5167, 0.2913, 0.835], ["Y", 0.9786, 0.1173, 0.8141], ["O", 0.5256, 0.1923, 0.9615], ["O", 0.6557, 0.4966, 0.6841], ["O", 0.3446, 0.0676, 0.617], ["Sc", 0.157, 0.603, 0.5299], ["O", 0.6477, 0.2475, 0.6594], ["Sc", 0.2449, 0.8224, 0.7162], ["Sc", 0.6236, 0.1685, 0.537], ["Sc", 0.9513, 0.0398, 0.5708], ["O", 0.6321, 0.6945, 0.7404], ["O", 0.8577, 0.8631, 0.4664], ["Sc", 0.409, 0.8238, 0.8145], ["O", 0.2211, 0.5055, 0.9488], ["O", 0.7798, 0.0768, 0.8286], ["Sc", 0.8927, 0.4954, 0.8111], ["O", 0.4186, 0.4604, 0.6628], ["Sc", 0.772, 0.7938, 0.5325], ["O", 0.744, 0.2947, 0.8898], ["Sc", 0.5655, 0.7567, 0.6128], ["Sc", 0.5915, 0.4124, 0.626], ["Sc", 0.4983, 0.5632, 0.7153], ["Sc", 0.8091, 0.2234, 0.6234], ["Y", 0.6362, 0.6426, 0.9036], ["O", 0.38, 0.3662, 0.9884], ["O", 0.0483, 0.7174, 0.9491], ["Sc", 0.2707, 0.8997, 0.6114], ["O", 0.1541, 0.485, 0.6752], ["Sc", 0.165, 0.1673, 0.9077], ["O", 0.5694, 0.0872, 0.8783], ["Sc", 0.9222, 0.6977, 0.6088], ["Sc", 0.7699, 0.9182, 0.6533], ["Sc", 0.7713, 0.647, 0.6956], ["Y", 0.7498, 0.354, 0.724], ["Sc", 0.6656, 0.7209, 0.807], ["O", 0.2375, 0.3387, 0.6066], ["O", 0.0304, 0.2386, 0.9488], ["O", 0.3676, 0.9372, 0.8662], ["O", 0.6995, 0.2932, 0.497], ["Y", 0.2944, 0.6013, 0.6279], ["O", 0.2694, 0.719, 0.4977], ["O", 0.1163, 0.9702, 0.7143], ["O", 0.3006, 0.4103, 0.748], ["O", 0.05, 0.5406, 0.4858], ["Y", 0.4414, 0.0115, 0.9313], ["O", 0.3838, 0.3838, 0.4601], ["Sc", 0.5489, 0.2915, 0.9044], ["O", 0.3791, 0.8929, 0.9916], ["O", 0.3729, 0.7579, 0.5865], ["Y", 0.7095, 0.4982, 0.5337], ["O", 0.6448, 0.9766, 0.7051], ["O", 0.5054, 0.6732, 0.8361], ["O", 0.3135, 0.5279, 0.5521], ["O", 0.4719, 0.7103, 0.6716], ["O", 0.597, 0.9333, 0.6257], ["O", 0.7421, 0.5779, 0.8345], ["O", 0.7109, 0.0022, 0.9485], ["O", 0.0587, 0.2729, 0.8593], ["Sc", 0.03, 0.5579, 0.7184], ["O", 0.271, 0.9355, 0.7848], ["Sc", 0.7063, 0.031, 0.7627], ["O", 0.3941, 0.8835, 0.4624], ["Sc", 0.9836, 0.8775, 0.7441], ["O", 0.0, 0.2238, 0.5967], ["O", 0.0761, 0.4894, 0.7826], ["O", 0.5461, 0.4533, 0.7679], ["O", 0.8722, 0.3983, 0.4602], ["O", 0.0877, 0.599, 0.5903], ["Sc", 0.4592, 0.2911, 0.7625], ["Sc", 0.5242, 0.84, 0.7189], ["Sc", 0.1614, 0.8976, 0.8371], ["O", 0.2124, 0.772, 0.6551], ["O", 0.525, 0.4701, 0.896], ["O", 0.7387, 0.6693, 0.4813], ["O", 0.985, 0.0276, 0.5057], ["O", 0.3971, 0.2072, 0.7079], ["O", 0.7014, 0.8146, 0.8659], ["O", 0.3488, 0.1873, 0.8945], ["Sc", 0.9223, 0.3443, 0.9025], ["O", 0.7277, 0.5563, 0.9565], ["O", 0.5631, 0.8986, 0.7866], ["Y", 0.5055, 0.0896, 0.6602], ["O", 0.8777, 0.87, 0.5848], ["Sc", 0.7009, 0.2463, 0.8272], ["O", 0.1046, 0.7136, 0.7437], ["Sc", 0.281, 0.3481, 0.6844], ["Sc", 0.472, 0.4853, 0.8337], ["O", 0.8397, 0.325, 0.7965], ["O", 0.9082, 0.3053, 0.6817], ["O", 0.5982, 0.7766, 0.5457]]}, "structure_after_r2scan": {"lattice_angstrom": [[10.88, 0.0, 0.0], [0.0, 10.88, 0.0], [0.0, 0.0, 30.484]], "sites_fractional": [["Si", 0.9568, 0.9757, 0.4564], ["Si", 0.2775, 0.2708, 0.4526], ["Si", 0.9846, 0.4817, 0.4419], ["Si", 0.2845, 0.7812, 0.4482], ["Si", 0.495, 0.9863, 0.448], ["Si", 0.7629, 0.2924, 0.4479], ["Si", 0.4802, 0.4871, 0.4437], ["Si", 0.772, 0.7492, 0.4382], ["Si", 0.1287, 0.3646, 0.4043], ["Si", 0.3787, 0.1262, 0.4056], ["Si", 0.1203, 0.8827, 0.4102], ["Si", 0.3724, 0.6312, 0.4012], ["Si", 0.624, 0.3831, 0.3996], ["Si", 0.866, 0.1261, 0.4089], ["Si", 0.6268, 0.8722, 0.4016], ["Si", 0.8888, 0.6231, 0.3952], ["Si", 0.998, 0.2438, 0.3595], ["Si", 0.248, 0.003, 0.3604], ["Si", 0.0115, 0.7584, 0.3568], ["Si", 0.2467, 0.4986, 0.3582], ["Si", 0.4997, 0.2492, 0.3576], ["Si", 0.7499, 0.0028, 0.3583], ["Si", 0.5013, 0.7502, 0.3563], ["Si", 0.7511, 0.503, 0.3549], ["Si", 0.125, 0.125, 0.3123], ["Si", 0.375, 0.375, 0.3123], ["Si", 0.125, 0.625, 0.3123], ["Si", 0.375, 0.875, 0.3123], ["Si", 0.625, 0.125, 0.3123], ["Si", 0.875, 0.375, 0.3123], ["Si", 0.625, 0.625, 0.3123], ["Si", 0.875, 0.875, 0.3123], ["Si", 0.0, 0.0, 0.2677], ["Si", 0.25, 0.25, 0.2677], ["Si", 0.0, 0.5, 0.2677], ["Si", 0.25, 0.75, 0.2677], ["Si", 0.5, 0.0, 0.2677], ["Si", 0.75, 0.25, 0.2677], ["Si", 0.5, 0.5, 0.2677], ["Si", 0.75, 0.75, 0.2677], ["Si", 0.125, 0.375, 0.2231], ["Si", 0.375, 0.125, 0.2231], ["Si", 0.125, 0.875, 0.2231], ["Si", 0.375, 0.625, 0.2231], ["Si", 0.625, 0.375, 0.2231], ["Si", 0.875, 0.125, 0.2231], ["Si", 0.625, 0.875, 0.2231], ["Si", 0.875, 0.625, 0.2231], ["Si", 0.0, 0.25, 0.1784], ["Si", 0.25, 0.0, 0.1784], ["Si", 0.0, 0.75, 0.1784], ["Si", 0.25, 0.5, 0.1784], ["Si", 0.5, 0.25, 0.1784], ["Si", 0.75, 0.0, 0.1784], ["Si", 0.5, 0.75, 0.1784], ["Si", 0.75, 0.5, 0.1784], ["Si", 0.125, 0.125, 0.1338], ["Si", 0.375, 0.375, 0.1338], ["Si", 0.125, 0.625, 0.1338], ["Si", 0.375, 0.875, 0.1338], ["Si", 0.625, 0.125, 0.1338], ["Si", 0.875, 0.375, 0.1338], ["Si", 0.625, 0.625, 0.1338], ["Si", 0.875, 0.875, 0.1338], ["Si", 0.9976, 0.0026, 0.0874], ["Si", 0.245, 0.2521, 0.0904], ["Si", 0.0023, 0.5006, 0.0885], ["Si", 0.2498, 0.7468, 0.0875], ["Si", 0.5047, 0.9974, 0.09], ["Si", 0.75, 0.2474, 0.0875], ["Si", 0.5012, 0.5022, 0.0872], ["Si", 0.7523, 0.7457, 0.0882], ["Si", 0.1242, 0.3742, 0.0429], ["Si", 0.3724, 0.124, 0.05], ["Si", 0.118, 0.8699, 0.0437], ["Si", 0.3728, 0.6226, 0.0398], ["Si", 0.6283, 0.3753, 0.0425], ["Si", 0.8696, 0.1215, 0.039], ["Si", 0.6267, 0.8707, 0.0437], ["Si", 0.8817, 0.6246, 0.0423], ["Si", 0.9775, 0.2731, 0.9981], ["Si", 0.2612, 0.9871, 0.0063], ["Si", 0.9847, 0.766, 0.9941], ["Si", 0.2701, 0.4703, 0.9965], ["Si", 0.4758, 0.2625, 0.005], ["Si", 0.7671, 0.9665, 0.9953], ["Si", 0.4792, 0.7747, 0.9982], ["Si", 0.7741, 0.4846, 0.9982], ["O", 0.9925, 0.9014, 0.8062], ["O", 0.3685, 0.9456, 0.7016], ["O", 0.9205, 0.5743, 0.6608], ["O", 0.1149, 0.9839, 0.5923], ["O", 0.5059, 0.2849, 0.5702], ["O", 0.5566, 0.0477, 0.491], ["Sc", 0.2478, 0.0832, 0.7363], ["O", 0.2501, 0.2431, 0.5043], ["O", 0.8764, 0.0557, 0.6506], ["O", 0.522, 0.7585, 0.9476], ["Sc", 0.4054, 0.1078, 0.8413], ["O", 0.3562, 0.7022, 0.755], ["O", 0.7556, 0.3872, 0.5939], ["O", 0.5272, 0.5369, 0.4914], ["O", 0.9654, 0.4992, 0.8759], ["O", 0.2034, 0.7128, 0.8413], ["O", 0.8322, 0.6331, 0.556], ["Y", 0.1236, 0.6023, 0.8999], ["O", 0.8773, 0.0498, 0.7461], ["Sc", 0.441, 0.6623, 0.5321], ["O", 0.2836, 0.4687, 0.8309], ["O", 0.6274, 0.1919, 0.7614], ["O", 0.7586, 0.11, 0.5705], ["O", 0.7312, 0.7251, 0.6368], ["Sc", 0.7138, 0.9779, 0.8827], ["O", 0.0914, 0.1894, 0.7618], ["O", 0.3154, 0.1859, 0.7918], ["Sc", 0.2192, 0.5998, 0.788], ["O", 0.2357, 0.0464, 0.9578], ["Sc", 0.1728, 0.1552, 0.611], ["O", 0.549, 0.5557, 0.5826], ["Sc", 0.1767, 0.3292, 0.7982], ["O", 0.8394, 0.8106, 0.7066], ["O", 0.877, 0.8681, 0.9832], ["Sc", 0.9861, 0.1342, 0.6986], ["Y", 0.0151, 0.4114, 0.6231], ["O", 0.8482, 0.5297, 0.7442], ["O", 0.1566, 0.1877, 0.6757], ["O", 0.8766, 0.3791, 0.9789], ["O", 0.0944, 0.0334, 0.8693], ["Sc", 0.339, 0.3433, 0.5505], ["O", 0.5114, 0.2855, 0.8345], ["Y", 0.9708, 0.1113, 0.8133], ["O", 0.5204, 0.1916, 0.9603], ["O", 0.6477, 0.4902, 0.683], ["O", 0.3376, 0.0643, 0.616], ["Sc", 0.1505, 0.6042, 0.5291], ["O", 0.6397, 0.2422, 0.6585], ["Sc", 0.2348, 0.8157, 0.7153], ["Sc", 0.6177, 0.166, 0.5357], ["Sc", 0.9436, 0.0346, 0.5707], ["O", 0.6222, 0.687, 0.7393], ["O", 0.8548, 0.8595, 0.4653], ["Sc", 0.4011, 0.8176, 0.8144], ["O", 0.2155, 0.505, 0.9492], ["O", 0.7727, 0.0683, 0.8277], ["Sc", 0.8869, 0.4879, 0.8103], ["O", 0.4105, 0.4534, 0.6614], ["Sc", 0.7644, 0.7909, 0.5311], ["O", 0.743, 0.2895, 0.888], ["Sc", 0.5574, 0.748, 0.6118], ["Sc", 0.5836, 0.4076, 0.6244], ["Sc", 0.4902, 0.5561, 0.7142], ["Sc", 0.8005, 0.219, 0.6225], ["Y", 0.631, 0.6394, 0.9034], ["O", 0.3763, 0.3651, 0.9877], ["O", 0.0429, 0.7195, 0.9485], ["Sc", 0.2652, 0.8953, 0.6116], ["O", 0.1456, 0.4781, 0.6743], ["Sc", 0.1575, 0.1592, 0.9077], ["O", 0.5651, 0.0852, 0.878], ["Sc", 0.9136, 0.6926, 0.6078], ["Sc", 0.7596, 0.9116, 0.6528], ["Sc", 0.7635, 0.6395, 0.6952], ["Y", 0.7409, 0.347, 0.723], ["Sc", 0.6581, 0.7148, 0.8058], ["O", 0.2293, 0.3345, 0.6046], ["O", 0.0252, 0.2348, 0.9483], ["O", 0.3644, 0.9331, 0.8653], ["O", 0.6951, 0.2909, 0.4962], ["Y", 0.2853, 0.5947, 0.6263], ["O", 0.2642, 0.7181, 0.4967], ["O", 0.1077, 0.9641, 0.7129], ["O", 0.2928, 0.4024, 0.7467], ["O", 0.0452, 0.5396, 0.4854], ["Y", 0.4351, 0.0109, 0.9312], ["O", 0.3805, 0.3818, 0.4592], ["Sc", 0.554, 0.2885, 0.904], ["O", 0.3763, 0.8904, 0.9908], ["O", 0.3652, 0.7531, 0.5857], ["Y", 0.702, 0.4955, 0.5322], ["O", 0.6346, 0.9706, 0.7042], ["O", 0.4987, 0.6663, 0.8348], ["O", 0.3054, 0.5257, 0.5509], ["O", 0.4628, 0.7027, 0.6707], ["O", 0.587, 0.9254, 0.6253], ["O", 0.7371, 0.5733, 0.833], ["O", 0.7043, 0.998, 0.9483], ["O", 0.0526, 0.2673, 0.858], ["Sc", 0.022, 0.55, 0.7176], ["O", 0.263, 0.9294, 0.7836], ["Sc", 0.6985, 0.0222, 0.7618], ["O", 0.392, 0.881, 0.4617], ["Sc", 0.9748, 0.8717, 0.7429], ["O", 0.9919, 0.2183, 0.5965], ["O", 0.0694, 0.4819, 0.7815], ["O", 0.5383, 0.4462, 0.7669], ["O", 0.8693, 0.396, 0.4598], ["O", 0.0798, 0.5944, 0.5896], ["Sc", 0.4504, 0.2841, 0.7616], ["Sc", 0.514, 0.833, 0.7179], ["Sc", 0.153, 0.8923, 0.8358], ["O", 0.2047, 0.7652, 0.6542], ["O", 0.5247, 0.4652, 0.8947], ["O", 0.7327, 0.6677, 0.4802], ["O", 0.979, 0.0219, 0.5058], ["O", 0.3884, 0.1993, 0.7074], ["O", 0.6934, 0.8107, 0.8643], ["O", 0.3382, 0.1796, 0.8937], ["Sc", 0.9194, 0.3417, 0.9026], ["O", 0.7264, 0.5501, 0.9546], ["O", 0.5553, 0.8908, 0.7852], ["Y", 0.4979, 0.0843, 0.6592], ["O", 0.8685, 0.8644, 0.584], ["Sc", 0.6949, 0.2374, 0.8257], ["O", 0.0947, 0.7072, 0.7427], ["Sc", 0.2732, 0.3416, 0.6834], ["Sc", 0.4676, 0.4792, 0.8329], ["O", 0.8328, 0.3175, 0.7951], ["O", 0.8999, 0.2995, 0.6806], ["O", 0.5914, 0.7703, 0.5449]]}, "definitions": "The barrier for holes is the channel's valence edge less the insulator's, and that for electrons is the insulator's conduction edge less the channel's. By our own rule, the glass's valence edge passes over one filled level for every 20 anions, which in oxides usually puts it 0.2 to 0.7 eV under the highest, and with nitrogen can put it further. Its conduction edge passes over up to as many empty levels that are spread over fewer than ten atoms.", "run_times": ["r²SCAN and HSE06 on the channel's crystal in our DFT code (8 atoms): 26 s on 16 vCPUs (Intel Xeon).", "melt, quench and vibrations of the glass with PET-MAD, 6 runs (100 atoms): 1,062 to 2,041 s each on 4 vCPUs (AMD EPYC, Intel Xeon).", "r²SCAN relaxation of the glass in our DFT code, 6 runs (100 atoms): 71 to 405 s each on 16 vCPUs (AMD EPYC, Intel Xeon).", "levels of the glass in our DFT code, once with HSE06 and twice with dielectric-dependent PBE0, 6 runs (100 atoms): 217 to 459 s each on 16 vCPUs (AMD EPYC, Intel Xeon).", "melt and quench of the insulator on the channel with PET-MAD, 10 runs (219 atoms): 789 to 1,139 s each on 16 vCPUs (AMD EPYC).", "r²SCAN relaxation of the stack in our DFT code, 10 runs (219 atoms): 99 to 180 s each on 16 vCPUs (AMD EPYC, Intel Xeon)."]}